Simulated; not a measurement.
{"series": "The ions of VCl3X, in the gas", "what_changes": "the ligand X", "about": "These values are gathered from the members' own records, and the series may have further members that aren't given here. A pair of members is compared in the methods that have both. The methods disagree on it if two put it in opposite orders, each by more than any stated margin, and it's otherwise too close to tell if one is within that margin. Signs are counted likewise. A percentage is null where the mean size is within the margin. Agreement between methods doesn't show that they're right.", "quantities": [{"quantity": "the vertical ionisation energy, in eV", "methods_and_checks": ["Single points in PySCF, in a triple-zeta basis with diffuse functions (quadruple zeta for CCSD(T)), on ωB97X-D3(BJ) structures, with a shared spin–orbit shift and, unless the value is vertical, zero-point energy. A member may never have been made. The check that follows covers only the members that are marked as within it. On 24 measured vertical ionisation energies of transition metals' compounds (d⁰ and d¹⁰ halides and oxides, metallocenes and two carbonyls), ωB97M-V is off by a mean of 0.22 eV (2.3%), which passes the limit of 5% that was set beforehand, as do its trends."], "members": [{"member": "VEtCl3 (X = Et)", "note": "ωB97M-V is 0.48 eV from CCSD(T) for this value, so the main value is unsure. CCSD(T) is unsure, since its triples move it by 0.87 eV for this value. Its own record has more doubts.", "ωB97M-V": 8.96, "PBE0-D3(BJ)": 8.76, "r²SCAN-D4": 8.27, "B2GP-PLYP-D3(BJ)": 8.05, "CCSD(T)": 8.48}, {"member": "V(iPr)Cl3 (X = iPr, isopropyl)", "note": "ωB97M-V is 0.48 eV from CCSD(T) for this value, so the main value is unsure. CCSD(T) is unsure, since its triples move it by 0.86 eV for this value. Its own record has more doubts.", "ωB97M-V": 8.81, "PBE0-D3(BJ)": 8.61, "r²SCAN-D4": 8.12, "B2GP-PLYP-D3(BJ)": 7.83, "CCSD(T)": 8.34}, {"member": "V(tBu)Cl3 (X = tBu, tert-butyl)", "note": "V(tBu)Cl3 has 1 further V–C contact at a bonding distance (2.40 Å) and 1 further V–H contact at a bonding distance (2.08 Å). In the reference determinant of B2GP-PLYP-D3(BJ), V(tBu)Cl3 is a mixture of spins (⟨S²⟩ is 1.13, against 0.75 for a pure doublet), which makes B2GP-PLYP-D3(BJ) less sure.", "ωB97M-V": 8.69, "PBE0-D3(BJ)": 8.47, "r²SCAN-D4": 8.01, "B2GP-PLYP-D3(BJ)": 7.67}, {"member": "V(CF3)Cl3 (X = CF3, trifluoromethyl)", "ωB97M-V": 9.87, "PBE0-D3(BJ)": 9.66, "r²SCAN-D4": 9.11, "B2GP-PLYP-D3(BJ)": 8.87}, {"member": "V(vinyl)Cl3 (X = vinyl, vinyl)", "note": "ωB97M-V is 0.54 eV from CCSD(T) for this value, so the main value is unsure. CCSD(T) is unsure, since its triples move it by 0.97 eV for this value.", "ωB97M-V": 9.09, "PBE0-D3(BJ)": 8.86, "r²SCAN-D4": 8.34, "B2GP-PLYP-D3(BJ)": 8.16, "CCSD(T)": 8.55}, {"member": "VPhCl3 (X = Ph)", "ωB97M-V": 8.79, "PBE0-D3(BJ)": 8.51, "r²SCAN-D4": 7.96, "B2GP-PLYP-D3(BJ)": 7.75}, {"member": "V(SiH3)Cl3 (X = SiH3, silyl)", "note": "CCSD(T) is unsure, since its triples move it by 0.65 eV for this value. In the reference determinant of B2GP-PLYP-D3(BJ), V(SiH3)Cl3 is a mixture of spins (⟨S²⟩ is 1.07, against 0.75 for a pure doublet), which makes B2GP-PLYP-D3(BJ) less sure.", "ωB97M-V": 8.92, "PBE0-D3(BJ)": 8.86, "r²SCAN-D4": 8.49, "B2GP-PLYP-D3(BJ)": 8.31, "CCSD(T)": 8.62}, {"member": "V(SiMe3)Cl3 (X = SiMe3, trimethylsilyl)", "note": "In the reference determinant of B2GP-PLYP-D3(BJ), V(SiMe3)Cl3 is a mixture of spins (⟨S²⟩ is 1.12, against 0.75 for a pure doublet), which makes B2GP-PLYP-D3(BJ) less sure.", "ωB97M-V": 8.33, "PBE0-D3(BJ)": 8.27, "r²SCAN-D4": 7.91, "B2GP-PLYP-D3(BJ)": 7.85}, {"member": "VCl4 (X = Cl)", "note": "ωB97M-V is 0.75 eV from CCSD(T) for this value, so the main value is unsure. CCSD(T) is unsure, since its triples move it by 1.27 eV for this value.", "ωB97M-V": 9.72, "PBE0-D3(BJ)": 9.44, "r²SCAN-D4": 8.86, "B2GP-PLYP-D3(BJ)": 8.36, "CCSD(T)": 8.97}, {"member": "VCl3I (X = I)", "note": "ωB97M-V is 0.83 eV from CCSD(T) for this value, so the main value is unsure. CCSD(T) is unsure, since its triples move it by 1.21 eV for this value. Its own record has more doubts.", "ωB97M-V": 9.38, "PBE0-D3(BJ)": 9.06, "r²SCAN-D4": 8.5, "B2GP-PLYP-D3(BJ)": 7.88, "CCSD(T)": 8.55}, {"member": "VCl3(NCO) (X = NCO, isocyanato)", "note": "ωB97M-V is 0.78 eV from CCSD(T) for this value, so the main value is unsure. CCSD(T) is unsure, since its triples move it by 1.30 eV for this value.", "ωB97M-V": 9.59, "PBE0-D3(BJ)": 9.3, "r²SCAN-D4": 8.69, "B2GP-PLYP-D3(BJ)": 8.24, "CCSD(T)": 8.82}, {"member": "VCl3(NHMe) (X = NHMe, methylamido)", "note": "ωB97M-V is 0.67 eV from CCSD(T) for this value, so the main value is unsure. CCSD(T) is unsure, since its triples move it by 1.10 eV for this value. Its own record has more doubts.", "ωB97M-V": 9.04, "PBE0-D3(BJ)": 8.79, "r²SCAN-D4": 8.24, "B2GP-PLYP-D3(BJ)": 7.1, "CCSD(T)": 8.37}, {"member": "VCl3(NHtBu) (X = NHtBu, tert-butylamido)", "note": "The double hybrid lies 1.24 eV outside the other functionals' range for this value. Either side may be wrong, as where one determinant describes a species badly. In the reference determinant of B2GP-PLYP-D3(BJ), VCl3(NHtBu) is a mixture of spins (⟨S²⟩ is 1.34, against 0.75 for a pure doublet), which makes B2GP-PLYP-D3(BJ) less sure.", "ωB97M-V": 8.87, "PBE0-D3(BJ)": 8.6, "r²SCAN-D4": 8.05, "B2GP-PLYP-D3(BJ)": 6.81}, {"member": "VCl3(NMe2) (X = NMe2, dimethylamido)", "note": "ωB97M-V is 0.36 eV from CCSD(T) for this value, so the main value is unsure. CCSD(T) is unsure, since its triples move it by 0.64 eV for this value. Its own record has more doubts.", "ωB97M-V": 8.83, "PBE0-D3(BJ)": 8.58, "r²SCAN-D4": 8.04, "B2GP-PLYP-D3(BJ)": 8.17, "CCSD(T)": 8.46}, {"member": "VCl3(NEt2) (X = NEt2, diethylamido)", "note": "In ωB97M-V, VCl3(NEt2)⁺ at the neutral's structure is a mixture of spins (⟨S²⟩ is 0.19, against 0.00 for a pure singlet), and no energy is corrected for that. In the reference determinant of B2GP-PLYP-D3(BJ), VCl3(NEt2) is a mixture of spins (⟨S²⟩ is 1.44, against 0.75 for a pure doublet), which makes B2GP-PLYP-D3(BJ) less sure.", "ωB97M-V": 8.66, "PBE0-D3(BJ)": 8.4, "r²SCAN-D4": 7.86, "B2GP-PLYP-D3(BJ)": 7.96}, {"member": "VCl3(NiPr2) (X = NiPr2, diisopropylamido)", "note": "In ωB97M-V, VCl3(NiPr2)⁺ at the neutral's structure is a mixture of spins (⟨S²⟩ is 0.18, against 0.00 for a pure singlet), and no energy is corrected for that. In the reference determinant of B2GP-PLYP-D3(BJ), VCl3(NiPr2) is a mixture of spins (⟨S²⟩ is 1.44, against 0.75 for a pure doublet), which makes B2GP-PLYP-D3(BJ) less sure.", "ωB97M-V": 8.54, "PBE0-D3(BJ)": 8.27, "r²SCAN-D4": 7.73, "B2GP-PLYP-D3(BJ)": 7.82}, {"member": "VCl3(OEt) (X = OEt, ethoxo)", "note": "ωB97M-V is 0.72 eV from CCSD(T) for this value, so the main value is unsure. CCSD(T) is unsure, since its triples move it by 1.24 eV for this value.", "ωB97M-V": 9.17, "PBE0-D3(BJ)": 8.87, "r²SCAN-D4": 8.26, "B2GP-PLYP-D3(BJ)": 7.87, "CCSD(T)": 8.45}, {"member": "VCl3(OtBu) (X = OtBu, tert-butoxo)", "note": "ωB97M-V lies 0.32 eV outside the other functionals' range for this value, so the main value is unsure. In smaller compounds of transition metals where it did so, CCSD(T) usually lay towards the others.", "ωB97M-V": 8.94, "PBE0-D3(BJ)": 8.62, "r²SCAN-D4": 8.01, "B2GP-PLYP-D3(BJ)": 7.6}, {"member": "VCl3(OSiMe3) (X = OSiMe3, trimethylsiloxo)", "note": "ωB97M-V lies 0.34 eV outside the other functionals' range for this value, so the main value is unsure. In smaller compounds of transition metals where it did so, CCSD(T) usually lay towards the others.", "ωB97M-V": 9.02, "PBE0-D3(BJ)": 8.69, "r²SCAN-D4": 8.07, "B2GP-PLYP-D3(BJ)": 7.73}, {"member": "VCl3(SH) (X = SH, sulfanyl)", "note": "ωB97M-V is 0.66 eV from CCSD(T) for this value, so the main value is unsure. CCSD(T) is unsure, since its triples move it by 1.09 eV for this value.", "ωB97M-V": 9.46, "PBE0-D3(BJ)": 9.22, "r²SCAN-D4": 8.7, "B2GP-PLYP-D3(BJ)": 8.24, "CCSD(T)": 8.8}, {"member": "VCl3(SMe) (X = SMe, methanethiolato)", "note": "ωB97M-V is 0.66 eV from CCSD(T) for this value, so the main value is unsure. CCSD(T) is unsure, since its triples move it by 1.05 eV for this value.", "ωB97M-V": 9.13, "PBE0-D3(BJ)": 8.88, "r²SCAN-D4": 8.37, "B2GP-PLYP-D3(BJ)": 7.87, "CCSD(T)": 8.47}], "agreement": {"margin": 0.05, "all methods": {"on_each_member's_sign": {"agree": 21, "disagree": 0}, "on_each_pair's_order": {"agree": 120, "disagree": 58, "too_close_to_tell": 32}}, "PBE0-D3(BJ) against ωB97M-V": {"on_each_member's_sign": {"agree": 21, "disagree": 0}, "on_each_pair's_order": {"agree": 183, "disagree": 3, "too_close_to_tell": 24}, "mean_difference": -0.242, "mean_absolute_difference_as_percent_of_the_mean_size": 2.7, "mean_absolute_difference_in_changes_between_members_as_percent_of_their_mean_size": 16.9}, "r²SCAN-D4 against ωB97M-V": {"on_each_member's_sign": {"agree": 21, "disagree": 0}, "on_each_pair's_order": {"agree": 170, "disagree": 10, "too_close_to_tell": 30}, "mean_difference": -0.772, "mean_absolute_difference_as_percent_of_the_mean_size": 8.5, "mean_absolute_difference_in_changes_between_members_as_percent_of_their_mean_size": 33.1}, "B2GP-PLYP-D3(BJ) against ωB97M-V": {"on_each_member's_sign": {"agree": 21, "disagree": 0}, "on_each_pair's_order": {"agree": 126, "disagree": 54, "too_close_to_tell": 30}, "mean_difference": -1.13, "mean_absolute_difference_as_percent_of_the_mean_size": 12.5, "mean_absolute_difference_in_changes_between_members_as_percent_of_their_mean_size": 103.9}, "CCSD(T) against ωB97M-V": {"on_each_member's_sign": {"agree": 12, "disagree": 0}, "on_each_pair's_order": {"agree": 45, "disagree": 8, "too_close_to_tell": 13}, "mean_difference": -0.602, "mean_absolute_difference_as_percent_of_the_mean_size": 6.6, "mean_absolute_difference_in_changes_between_members_as_percent_of_their_mean_size": 56.0}}}, {"quantity": "the adiabatic ionisation energy, in eV", "methods_and_checks": ["Single points in PySCF, in a triple-zeta basis with diffuse functions (quadruple zeta for CCSD(T)), on ωB97X-D3(BJ) structures, with a shared spin–orbit shift and, unless the value is vertical, zero-point energy. A member may never have been made. Each ion has the lowest form that any start reached. Other isomers weren't searched for, and may lie lower. The check that follows covers only the members that are marked as within it. On 23 measured adiabatic ionisation energies of transition metals' compounds (small oxides, carbonyls, Cp compounds and three monofluorides), ωB97M-V is off by a mean of 0.22 eV (2.9%), which passes the limit of 5% that was set beforehand, as do its trends."], "members": [{"member": "VEtCl3 (X = Et)", "note": "ωB97M-V is 0.42 eV from CCSD(T) for this value, so the main value is unsure. CCSD(T) is unsure, since its triples move it by 0.75 eV for this value. Its own record has more doubts.", "ωB97M-V": 8.72, "PBE0-D3(BJ)": 8.54, "r²SCAN-D4": 8.13, "B2GP-PLYP-D3(BJ)": 7.85, "CCSD(T)": 8.3}, {"member": "V(iPr)Cl3 (X = iPr, isopropyl)", "note": "V(iPr)Cl3⁺ has 1 new C–Cl contact at a bonding distance (1.87 Å). So this value isn't comparable with an intact ion's. ωB97M-V is 0.40 eV from CCSD(T) for this value, so the main value is unsure. In r²SCAN-D4, B2GP-PLYP-D3(BJ) and CCSD(T) the adiabatic ionisation energy is above the vertical one, by up to 0.36 eV in electronic energy, which a method's own lowest structures and states couldn't give. These are single points on ωB97X-D3(BJ)'s, so at least one of the two values is poor there. Its own record has more doubts.", "ωB97M-V": 8.12, "PBE0-D3(BJ)": 8.19, "r²SCAN-D4": 8.53, "B2GP-PLYP-D3(BJ)": 8.16, "CCSD(T)": 8.52}, {"member": "V(tBu)Cl3 (X = tBu, tert-butyl)", "note": "V(tBu)Cl3 has 1 further V–C contact at a bonding distance (2.40 Å) and 1 further V–H contact at a bonding distance (2.08 Å). V(tBu)Cl3⁺ has 2 stretched or broken V–C bonds (4.36, 4.44 Å) and 1 stretched or broken V–H bond (3.79 Å). Without the long bonds, its pieces are VCl3 (Hirshfeld charge +0.12) and C4H9 (Hirshfeld charge +0.88). So this value isn't comparable with an intact ion's. In r²SCAN-D4 and B2GP-PLYP-D3(BJ) the adiabatic ionisation energy is above the vertical one, by up to 0.22 eV in electronic energy, which a method's own lowest structures and states couldn't give. These are single points on ωB97X-D3(BJ)'s, so at least one of the two values is poor there. In the reference determinant of B2GP-PLYP-D3(BJ), V(tBu)Cl3 is a mixture of spins (⟨S²⟩ is 1.13, against 0.75 for a pure doublet), which makes B2GP-PLYP-D3(BJ) less sure.", "ωB97M-V": 7.8, "PBE0-D3(BJ)": 7.91, "r²SCAN-D4": 8.14, "B2GP-PLYP-D3(BJ)": 7.8}, {"member": "V(CF3)Cl3 (X = CF3, trifluoromethyl)", "ωB97M-V": 9.56, "PBE0-D3(BJ)": 9.37, "r²SCAN-D4": 8.96, "B2GP-PLYP-D3(BJ)": 8.74}, {"member": "V(vinyl)Cl3 (X = vinyl, vinyl)", "note": "V(vinyl)Cl3⁺ has 1 new C–Cl contact at a bonding distance (1.76 Å). So this value isn't comparable with an intact ion's. ωB97M-V is 0.43 eV from CCSD(T) for this value, so the main value is unsure. In r²SCAN-D4, B2GP-PLYP-D3(BJ) and CCSD(T) the adiabatic ionisation energy is above the vertical one, by up to 0.56 eV in electronic energy, which a method's own lowest structures and states couldn't give. These are single points on ωB97X-D3(BJ)'s, so at least one of the two values is poor there.", "ωB97M-V": 8.36, "PBE0-D3(BJ)": 8.44, "r²SCAN-D4": 8.75, "B2GP-PLYP-D3(BJ)": 8.78, "CCSD(T)": 8.79}, {"member": "VPhCl3 (X = Ph)", "ωB97M-V": 8.55, "PBE0-D3(BJ)": 8.3, "r²SCAN-D4": 7.85, "B2GP-PLYP-D3(BJ)": 7.61}, {"member": "V(SiH3)Cl3 (X = SiH3, silyl)", "note": "V(SiH3)Cl3⁺ has 1 new Si–Cl contact at a bonding distance (2.18 Å). So this value isn't comparable with an intact ion's. In the reference determinant of B2GP-PLYP-D3(BJ), V(SiH3)Cl3 is a mixture of spins (⟨S²⟩ is 1.07, against 0.75 for a pure doublet), which makes B2GP-PLYP-D3(BJ) less sure.", "ωB97M-V": 7.4, "PBE0-D3(BJ)": 7.47, "r²SCAN-D4": 7.73, "B2GP-PLYP-D3(BJ)": 7.41, "CCSD(T)": 7.67}, {"member": "V(SiMe3)Cl3 (X = SiMe3, trimethylsilyl)", "note": "V(SiMe3)Cl3⁺ has 1 new V–C contact at a bonding distance (2.36 Å) and 1 new Si–Cl contact at a bonding distance (2.19 Å). So this value isn't comparable with an intact ion's. In the reference determinant of B2GP-PLYP-D3(BJ), V(SiMe3)Cl3 is a mixture of spins (⟨S²⟩ is 1.12, against 0.75 for a pure doublet), which makes B2GP-PLYP-D3(BJ) less sure.", "ωB97M-V": 6.5, "PBE0-D3(BJ)": 6.54, "r²SCAN-D4": 6.75, "B2GP-PLYP-D3(BJ)": 6.46}, {"member": "VCl4 (X = Cl)", "note": "ωB97M-V is 0.60 eV from CCSD(T) for this value, so the main value is unsure. CCSD(T) is unsure, since its triples move it by 1.00 eV for this value.", "ωB97M-V": 9.51, "PBE0-D3(BJ)": 9.27, "r²SCAN-D4": 8.8, "B2GP-PLYP-D3(BJ)": 8.42, "CCSD(T)": 8.9}, {"member": "VCl3I (X = I)", "note": "ωB97M-V is 0.68 eV from CCSD(T) for this value, so the main value is unsure. CCSD(T) is unsure, since its triples move it by 0.98 eV for this value.", "ωB97M-V": 9.24, "PBE0-D3(BJ)": 8.96, "r²SCAN-D4": 8.51, "B2GP-PLYP-D3(BJ)": 7.96, "CCSD(T)": 8.56}, {"member": "VCl3(NCO) (X = NCO, isocyanato)", "note": "ωB97M-V is 0.60 eV from CCSD(T) for this value, so the main value is unsure. CCSD(T) is unsure, since its triples move it by 1.01 eV for this value.", "ωB97M-V": 9.26, "PBE0-D3(BJ)": 9.0, "r²SCAN-D4": 8.53, "B2GP-PLYP-D3(BJ)": 8.18, "CCSD(T)": 8.66}, {"member": "VCl3(NHMe) (X = NHMe, methylamido)", "note": "In ωB97M-V the form found of VCl3(NHMe)⁺ lies 0.19 eV above VCl3 and NHMe⁺ (rearranged), so it's at best metastable, and a loose complex of those would be lower. ωB97M-V is 0.53 eV from CCSD(T) for this value, so the main value is unsure. CCSD(T) is unsure, since its triples move it by 0.90 eV for this value. Its own record has more doubts.", "ωB97M-V": 8.79, "PBE0-D3(BJ)": 8.58, "r²SCAN-D4": 8.13, "B2GP-PLYP-D3(BJ)": 7.09, "CCSD(T)": 8.27}, {"member": "VCl3(NHtBu) (X = NHtBu, tert-butylamido)", "note": "In ωB97M-V the form found of VCl3(NHtBu)⁺ lies 0.92 eV above VCl3 and NHtBu⁺ (rearranged), so it's at best metastable, and a loose complex of those would be lower. The double hybrid lies 1.14 eV outside the other functionals' range for this value. Either side may be wrong, as where one determinant describes a species badly. In the reference determinant of B2GP-PLYP-D3(BJ), VCl3(NHtBu) is a mixture of spins (⟨S²⟩ is 1.34, against 0.75 for a pure doublet), which makes B2GP-PLYP-D3(BJ) less sure.", "ωB97M-V": 8.59, "PBE0-D3(BJ)": 8.36, "r²SCAN-D4": 7.9, "B2GP-PLYP-D3(BJ)": 6.76}, {"member": "VCl3(NMe2) (X = NMe2, dimethylamido)", "note": "In ωB97M-V the form found of VCl3(NMe2)⁺ lies 0.29 eV above VCl3 and NMe2⁺ (rearranged), so it's at best metastable, and a loose complex of those would be lower. ωB97M-V is 0.64 eV from CCSD(T) for this value, so the main value is unsure. CCSD(T) is unsure, since its triples move it by 1.00 eV for this value. Its own record has more doubts.", "ωB97M-V": 8.59, "PBE0-D3(BJ)": 8.38, "r²SCAN-D4": 7.94, "B2GP-PLYP-D3(BJ)": 6.67, "CCSD(T)": 7.95}, {"member": "VCl3(NEt2) (X = NEt2, diethylamido)", "note": "In ωB97M-V the form found of VCl3(NEt2)⁺ lies 0.77 eV above VCl3 and NEt2⁺ (rearranged), so it's at best metastable, and a loose complex of those would be lower. The double hybrid lies 1.30 eV outside the other functionals' range for this value. Either side may be wrong, as where one determinant describes a species badly. In the reference determinant of B2GP-PLYP-D3(BJ), VCl3(NEt2) is a mixture of spins (⟨S²⟩ is 1.44, against 0.75 for a pure doublet), which makes B2GP-PLYP-D3(BJ) less sure.", "ωB97M-V": 8.42, "PBE0-D3(BJ)": 8.19, "r²SCAN-D4": 7.75, "B2GP-PLYP-D3(BJ)": 6.45}, {"member": "VCl3(NiPr2) (X = NiPr2, diisopropylamido)", "note": "In ωB97M-V the form found of VCl3(NiPr2)⁺ lies 1.06 eV above VCl3 and NiPr2⁺ (rearranged), so it's at best metastable, and a loose complex of those would be lower. The double hybrid lies 1.34 eV outside the other functionals' range for this value. Either side may be wrong, as where one determinant describes a species badly. In the reference determinant of B2GP-PLYP-D3(BJ), VCl3(NiPr2) is a mixture of spins (⟨S²⟩ is 1.44, against 0.75 for a pure doublet), which makes B2GP-PLYP-D3(BJ) less sure.", "ωB97M-V": 8.29, "PBE0-D3(BJ)": 8.05, "r²SCAN-D4": 7.61, "B2GP-PLYP-D3(BJ)": 6.28}, {"member": "VCl3(OEt) (X = OEt, ethoxo)", "note": "ωB97M-V is 0.58 eV from CCSD(T) for this value, so the main value is unsure. CCSD(T) is unsure, since its triples move it by 0.98 eV for this value.", "ωB97M-V": 8.72, "PBE0-D3(BJ)": 8.46, "r²SCAN-D4": 7.99, "B2GP-PLYP-D3(BJ)": 7.67, "CCSD(T)": 8.15}, {"member": "VCl3(OtBu) (X = OtBu, tert-butoxo)", "ωB97M-V": 8.48, "PBE0-D3(BJ)": 8.21, "r²SCAN-D4": 7.72, "B2GP-PLYP-D3(BJ)": 7.41}, {"member": "VCl3(OSiMe3) (X = OSiMe3, trimethylsiloxo)", "ωB97M-V": 8.5, "PBE0-D3(BJ)": 8.22, "r²SCAN-D4": 7.75, "B2GP-PLYP-D3(BJ)": 7.49}, {"member": "VCl3(SH) (X = SH, sulfanyl)", "note": "ωB97M-V is 0.54 eV from CCSD(T) for this value, so the main value is unsure. CCSD(T) is unsure, since its triples move it by 0.89 eV for this value.", "ωB97M-V": 9.26, "PBE0-D3(BJ)": 9.06, "r²SCAN-D4": 8.63, "B2GP-PLYP-D3(BJ)": 8.24, "CCSD(T)": 8.73}, {"member": "VCl3(SMe) (X = SMe, methanethiolato)", "note": "ωB97M-V is 0.53 eV from CCSD(T) for this value, so the main value is unsure. CCSD(T) is unsure, since its triples move it by 0.87 eV for this value.", "ωB97M-V": 8.94, "PBE0-D3(BJ)": 8.73, "r²SCAN-D4": 8.3, "B2GP-PLYP-D3(BJ)": 7.88, "CCSD(T)": 8.41}], "agreement": {"margin": 0.05, "all methods": {"on_each_member's_sign": {"agree": 21, "disagree": 0}, "on_each_pair's_order": {"agree": 140, "disagree": 52, "too_close_to_tell": 18}}, "PBE0-D3(BJ) against ωB97M-V": {"on_each_member's_sign": {"agree": 21, "disagree": 0}, "on_each_pair's_order": {"agree": 186, "disagree": 7, "too_close_to_tell": 17}, "mean_difference": -0.16, "mean_absolute_difference_as_percent_of_the_mean_size": 2.3, "mean_absolute_difference_in_changes_between_members_as_percent_of_their_mean_size": 18.3}, "r²SCAN-D4 against ωB97M-V": {"on_each_member's_sign": {"agree": 21, "disagree": 0}, "on_each_pair's_order": {"agree": 155, "disagree": 33, "too_close_to_tell": 22}, "mean_difference": -0.438, "mean_absolute_difference_as_percent_of_the_mean_size": 7.0, "mean_absolute_difference_in_changes_between_members_as_percent_of_their_mean_size": 56.0}, "B2GP-PLYP-D3(BJ) against ωB97M-V": {"on_each_member's_sign": {"agree": 21, "disagree": 0}, "on_each_pair's_order": {"agree": 144, "disagree": 50, "too_close_to_tell": 16}, "mean_difference": -0.966, "mean_absolute_difference_as_percent_of_the_mean_size": 11.8, "mean_absolute_difference_in_changes_between_members_as_percent_of_their_mean_size": 104.8}, "CCSD(T) against ωB97M-V": {"on_each_member's_sign": {"agree": 12, "disagree": 0}, "on_each_pair's_order": {"agree": 47, "disagree": 13, "too_close_to_tell": 6}, "mean_difference": -0.333, "mean_absolute_difference_as_percent_of_the_mean_size": 5.9, "mean_absolute_difference_in_changes_between_members_as_percent_of_their_mean_size": 65.8}}}, {"quantity": "the adiabatic electron affinity, in eV", "methods_and_checks": ["Single points in PySCF, in a triple-zeta basis with diffuse functions (quadruple zeta for CCSD(T)), on ωB97X-D3(BJ) structures, with a shared spin–orbit shift and, unless the value is vertical, zero-point energy. A member may never have been made. Each ion has the lowest form that any start reached. Other isomers weren't searched for, and may lie lower. The check that follows covers only the members that are marked as within it. On 36 measured adiabatic electron affinities of transition metals' compounds (mostly oxides and carbonyls, with only two halides), ωB97M-V is off by a mean of 0.20 eV (9.8%), which passes the limit of 12% that was set beforehand, as do its trends."], "members": [{"member": "VEtCl3 (X = Et)", "note": "In the reference determinant of B2GP-PLYP-D3(BJ), VEtCl3 is a mixture of spins (⟨S²⟩ is 0.95, against 0.75 for a pure doublet), which makes B2GP-PLYP-D3(BJ) less sure.", "ωB97M-V": 3.45, "PBE0-D3(BJ)": 3.21, "r²SCAN-D4": 2.89, "B2GP-PLYP-D3(BJ)": 3.29, "CCSD(T)": 3.14}, {"member": "V(iPr)Cl3 (X = iPr, isopropyl)", "note": "In the reference determinant of B2GP-PLYP-D3(BJ), V(iPr)Cl3 is a mixture of spins (⟨S²⟩ is 1.06, against 0.75 for a pure doublet), which makes B2GP-PLYP-D3(BJ) less sure.", "ωB97M-V": 3.38, "PBE0-D3(BJ)": 3.15, "r²SCAN-D4": 2.83, "B2GP-PLYP-D3(BJ)": 3.34, "CCSD(T)": 3.08}, {"member": "V(tBu)Cl3 (X = tBu, tert-butyl)", "note": "V(tBu)Cl3 has 1 further V–C contact at a bonding distance (2.40 Å) and 1 further V–H contact at a bonding distance (2.08 Å). V(tBu)Cl3⁻ has 1 stretched or broken V–H bond (3.08 Å). So this value isn't comparable with an intact ion's. In the reference determinant of B2GP-PLYP-D3(BJ), V(tBu)Cl3 is a mixture of spins (⟨S²⟩ is 1.13, against 0.75 for a pure doublet), which makes B2GP-PLYP-D3(BJ) less sure.", "ωB97M-V": 3.34, "PBE0-D3(BJ)": 3.13, "r²SCAN-D4": 2.83, "B2GP-PLYP-D3(BJ)": 3.42}, {"member": "V(CF3)Cl3 (X = CF3, trifluoromethyl)", "ωB97M-V": 4.3, "PBE0-D3(BJ)": 4.03, "r²SCAN-D4": 3.67, "B2GP-PLYP-D3(BJ)": 3.88}, {"member": "V(vinyl)Cl3 (X = vinyl, vinyl)", "note": "ωB97M-V is 0.36 eV from CCSD(T) for this value, so the main value is unsure. CCSD(T) is unsure, since its triples move it by 0.68 eV for this value.", "ωB97M-V": 3.64, "PBE0-D3(BJ)": 3.37, "r²SCAN-D4": 3.06, "B2GP-PLYP-D3(BJ)": 3.2, "CCSD(T)": 3.28}, {"member": "VPhCl3 (X = Ph)", "ωB97M-V": 3.71, "PBE0-D3(BJ)": 3.43, "r²SCAN-D4": 3.1, "B2GP-PLYP-D3(BJ)": 3.23}, {"member": "V(SiH3)Cl3 (X = SiH3, silyl)", "note": "In the reference determinant of B2GP-PLYP-D3(BJ), V(SiH3)Cl3 is a mixture of spins (⟨S²⟩ is 1.07, against 0.75 for a pure doublet), which makes B2GP-PLYP-D3(BJ) less sure.", "ωB97M-V": 3.68, "PBE0-D3(BJ)": 3.55, "r²SCAN-D4": 3.3, "B2GP-PLYP-D3(BJ)": 3.63, "CCSD(T)": 3.41}, {"member": "V(SiMe3)Cl3 (X = SiMe3, trimethylsilyl)", "note": "In the reference determinant of B2GP-PLYP-D3(BJ), V(SiMe3)Cl3 is a mixture of spins (⟨S²⟩ is 1.12, against 0.75 for a pure doublet), which makes B2GP-PLYP-D3(BJ) less sure.", "ωB97M-V": 3.23, "PBE0-D3(BJ)": 3.13, "r²SCAN-D4": 2.91, "B2GP-PLYP-D3(BJ)": 3.27}, {"member": "VCl4 (X = Cl)", "note": "ωB97M-V is 0.41 eV from CCSD(T) for this value, so the main value is unsure. CCSD(T) is unsure, since its triples move it by 0.87 eV for this value.", "ωB97M-V": 4.28, "PBE0-D3(BJ)": 3.98, "r²SCAN-D4": 3.58, "B2GP-PLYP-D3(BJ)": 3.73, "CCSD(T)": 3.87}, {"member": "VCl3I (X = I)", "note": "ωB97M-V is 0.50 eV from CCSD(T) for this value, so the main value is unsure. CCSD(T) is unsure, since its triples move it by 0.91 eV for this value.", "ωB97M-V": 4.33, "PBE0-D3(BJ)": 4.0, "r²SCAN-D4": 3.6, "B2GP-PLYP-D3(BJ)": 3.63, "CCSD(T)": 3.84}, {"member": "VCl3(NCO) (X = NCO, isocyanato)", "note": "ωB97M-V is 0.36 eV from CCSD(T) for this value, so the main value is unsure. CCSD(T) is unsure, since its triples move it by 0.86 eV for this value.", "ωB97M-V": 4.3, "PBE0-D3(BJ)": 3.99, "r²SCAN-D4": 3.58, "B2GP-PLYP-D3(BJ)": 3.79, "CCSD(T)": 3.93}, {"member": "VCl3(NHMe) (X = NHMe, methylamido)", "note": "ωB97M-V is 0.42 eV from CCSD(T) for this value, so the main value is unsure. CCSD(T) is unsure, since its triples move it by 0.75 eV for this value. Its own record has more doubts.", "ωB97M-V": 3.19, "PBE0-D3(BJ)": 2.9, "r²SCAN-D4": 2.54, "B2GP-PLYP-D3(BJ)": 3.35, "CCSD(T)": 2.77}, {"member": "VCl3(NHtBu) (X = NHtBu, tert-butylamido)", "note": "In the reference determinant of B2GP-PLYP-D3(BJ), VCl3(NHtBu) is a mixture of spins (⟨S²⟩ is 1.34, against 0.75 for a pure doublet), which makes B2GP-PLYP-D3(BJ) less sure.", "ωB97M-V": 3.25, "PBE0-D3(BJ)": 2.95, "r²SCAN-D4": 2.61, "B2GP-PLYP-D3(BJ)": 3.48}, {"member": "VCl3(NMe2) (X = NMe2, dimethylamido)", "note": "CCSD(T) is unsure, since its triples move it by 0.62 eV for this value. In the reference determinant of CCSD(T), VCl3(NMe2) is a mixture of spins (⟨S²⟩ is 1.02, against 0.75 for a pure doublet), which makes CCSD(T) and B2GP-PLYP-D3(BJ) less sure.", "ωB97M-V": 3.11, "PBE0-D3(BJ)": 2.83, "r²SCAN-D4": 2.47, "B2GP-PLYP-D3(BJ)": 3.41, "CCSD(T)": 2.77}, {"member": "VCl3(NEt2) (X = NEt2, diethylamido)", "note": "In the reference determinant of B2GP-PLYP-D3(BJ), VCl3(NEt2) is a mixture of spins (⟨S²⟩ is 1.44, against 0.75 for a pure doublet), which makes B2GP-PLYP-D3(BJ) less sure.", "ωB97M-V": 3.09, "PBE0-D3(BJ)": 2.8, "r²SCAN-D4": 2.45, "B2GP-PLYP-D3(BJ)": 3.41}, {"member": "VCl3(NiPr2) (X = NiPr2, diisopropylamido)", "note": "In the reference determinant of B2GP-PLYP-D3(BJ), VCl3(NiPr2) is a mixture of spins (⟨S²⟩ is 1.44, against 0.75 for a pure doublet), which makes B2GP-PLYP-D3(BJ) less sure.", "ωB97M-V": 3.07, "PBE0-D3(BJ)": 2.78, "r²SCAN-D4": 2.44, "B2GP-PLYP-D3(BJ)": 3.38}, {"member": "VCl3(OEt) (X = OEt, ethoxo)", "note": "ωB97M-V is 0.39 eV from CCSD(T) for this value, so the main value is unsure. CCSD(T) is unsure, since its triples move it by 0.80 eV for this value.", "ωB97M-V": 3.47, "PBE0-D3(BJ)": 3.19, "r²SCAN-D4": 2.81, "B2GP-PLYP-D3(BJ)": 2.95, "CCSD(T)": 3.08}, {"member": "VCl3(OtBu) (X = OtBu, tert-butoxo)", "ωB97M-V": 3.45, "PBE0-D3(BJ)": 3.17, "r²SCAN-D4": 2.8, "B2GP-PLYP-D3(BJ)": 2.92}, {"member": "VCl3(OSiMe3) (X = OSiMe3, trimethylsiloxo)", "ωB97M-V": 3.61, "PBE0-D3(BJ)": 3.32, "r²SCAN-D4": 2.96, "B2GP-PLYP-D3(BJ)": 3.13}, {"member": "VCl3(SH) (X = SH, sulfanyl)", "note": "ωB97M-V is 0.47 eV from CCSD(T) for this value, so the main value is unsure. CCSD(T) is unsure, since its triples move it by 0.87 eV for this value.", "ωB97M-V": 3.93, "PBE0-D3(BJ)": 3.62, "r²SCAN-D4": 3.24, "B2GP-PLYP-D3(BJ)": 3.3, "CCSD(T)": 3.46}, {"member": "VCl3(SMe) (X = SMe, methanethiolato)", "note": "ωB97M-V is 0.50 eV from CCSD(T) for this value, so the main value is unsure. CCSD(T) is unsure, since its triples move it by 0.89 eV for this value.", "ωB97M-V": 3.7, "PBE0-D3(BJ)": 3.39, "r²SCAN-D4": 3.0, "B2GP-PLYP-D3(BJ)": 3.02, "CCSD(T)": 3.2}], "agreement": {"margin": 0.05, "all methods": {"on_each_member's_sign": {"agree": 21, "disagree": 0}, "on_each_pair's_order": {"agree": 98, "disagree": 78, "too_close_to_tell": 34}}, "PBE0-D3(BJ) against ωB97M-V": {"on_each_member's_sign": {"agree": 21, "disagree": 0}, "on_each_pair's_order": {"agree": 182, "disagree": 0, "too_close_to_tell": 28}, "mean_difference": -0.266, "mean_absolute_difference_as_percent_of_the_mean_size": 7.4, "mean_absolute_difference_in_changes_between_members_as_percent_of_their_mean_size": 11.9}, "r²SCAN-D4 against ωB97M-V": {"on_each_member's_sign": {"agree": 21, "disagree": 0}, "on_each_pair's_order": {"agree": 176, "disagree": 6, "too_close_to_tell": 28}, "mean_difference": -0.611, "mean_absolute_difference_as_percent_of_the_mean_size": 17.0, "mean_absolute_difference_in_changes_between_members_as_percent_of_their_mean_size": 22.3}, "B2GP-PLYP-D3(BJ) against ωB97M-V": {"on_each_member's_sign": {"agree": 21, "disagree": 0}, "on_each_pair's_order": {"agree": 101, "disagree": 74, "too_close_to_tell": 35}, "mean_difference": -0.226, "mean_absolute_difference_as_percent_of_the_mean_size": 10.1, "mean_absolute_difference_in_changes_between_members_as_percent_of_their_mean_size": 87.6}, "CCSD(T) against ωB97M-V": {"on_each_member's_sign": {"agree": 12, "disagree": 0}, "on_each_pair's_order": {"agree": 56, "disagree": 1, "too_close_to_tell": 9}, "mean_difference": -0.386, "mean_absolute_difference_as_percent_of_the_mean_size": 10.4, "mean_absolute_difference_in_changes_between_members_as_percent_of_their_mean_size": 18.1}}}, {"quantity": "the peak of the total cross section for ionisation by electrons, in Å²", "methods_and_checks": ["The binary-encounter-Bethe (BEB) model, on PySCF's Hartree–Fock orbitals with its threshold moved to DFT's ionisation energy, or on G₀W₀'s levels from ωB97X-D3(BJ). Both have core potentials beyond Ne. On 1 measured peak cross section of a transition metal's compound, BEB on Hartree–Fock's levels is off by 0.30 Å² (2.0%), but that is too few to judge."], "members": [{"member": "VEtCl3 (X = Et)", "note": "In the reference determinant of B2GP-PLYP-D3(BJ), VEtCl3 is a mixture of spins (⟨S²⟩ is 0.95, against 0.75 for a pure doublet), which makes B2GP-PLYP-D3(BJ) less sure.", "BEB on Hartree–Fock's levels": 16.9, "BEB on G₀W₀'s levels": 19.6}, {"member": "V(iPr)Cl3 (X = iPr, isopropyl)", "note": "In the reference determinant of B2GP-PLYP-D3(BJ), V(iPr)Cl3 is a mixture of spins (⟨S²⟩ is 1.06, against 0.75 for a pure doublet), which makes B2GP-PLYP-D3(BJ) less sure.", "BEB on Hartree–Fock's levels": 19.3, "BEB on G₀W₀'s levels": 22.5}, {"member": "V(tBu)Cl3 (X = tBu, tert-butyl)", "note": "V(tBu)Cl3 has 1 further V–C contact at a bonding distance (2.40 Å) and 1 further V–H contact at a bonding distance (2.08 Å). In the reference determinant of B2GP-PLYP-D3(BJ), V(tBu)Cl3 is a mixture of spins (⟨S²⟩ is 1.13, against 0.75 for a pure doublet), which makes B2GP-PLYP-D3(BJ) less sure.", "BEB on Hartree–Fock's levels": 21.7, "BEB on G₀W₀'s levels": 25.4}, {"member": "V(CF3)Cl3 (X = CF3, trifluoromethyl)", "BEB on Hartree–Fock's levels": 15.0, "BEB on G₀W₀'s levels": 17.8}, {"member": "V(vinyl)Cl3 (X = vinyl, vinyl)", "BEB on Hartree–Fock's levels": 16.2, "BEB on G₀W₀'s levels": 18.8}, {"member": "VPhCl3 (X = Ph)", "BEB on Hartree–Fock's levels": 23.5, "BEB on G₀W₀'s levels": 27.4}, {"member": "V(SiH3)Cl3 (X = SiH3, silyl)", "note": "In the reference determinant of B2GP-PLYP-D3(BJ), V(SiH3)Cl3 is a mixture of spins (⟨S²⟩ is 1.07, against 0.75 for a pure doublet), which makes B2GP-PLYP-D3(BJ) less sure.", "BEB on Hartree–Fock's levels": 15.9, "BEB on G₀W₀'s levels": 18.2}, {"member": "V(SiMe3)Cl3 (X = SiMe3, trimethylsilyl)", "note": "In the reference determinant of B2GP-PLYP-D3(BJ), V(SiMe3)Cl3 is a mixture of spins (⟨S²⟩ is 1.12, against 0.75 for a pure doublet), which makes B2GP-PLYP-D3(BJ) less sure.", "BEB on Hartree–Fock's levels": 23.2, "BEB on G₀W₀'s levels": 27.0}, {"member": "VCl4 (X = Cl)", "BEB on Hartree–Fock's levels": 14.3, "BEB on G₀W₀'s levels": 16.6}, {"member": "VCl3I (X = I)", "BEB on Hartree–Fock's levels": 16.3, "BEB on G₀W₀'s levels": 18.5}, {"member": "VCl3(NCO) (X = NCO, isocyanato)", "BEB on Hartree–Fock's levels": 15.1, "BEB on G₀W₀'s levels": 17.6}, {"member": "VCl3(NHMe) (X = NHMe, methylamido)", "note": "Hartree–Fock's electronic state is only partly like DFT's, so the sum on its levels is rougher than usual. In the reference determinant of B2GP-PLYP-D3(BJ), VCl3(NHMe) is a mixture of spins (⟨S²⟩ is 1.30, against 0.75 for a pure doublet), which makes B2GP-PLYP-D3(BJ) less sure.", "BEB on Hartree–Fock's levels": 16.8, "BEB on G₀W₀'s levels": 19.2}, {"member": "VCl3(NHtBu) (X = NHtBu, tert-butylamido)", "note": "Hartree–Fock's electronic state is only partly like DFT's, so the sum on its levels is rougher than usual. In the reference determinant of B2GP-PLYP-D3(BJ), VCl3(NHtBu) is a mixture of spins (⟨S²⟩ is 1.34, against 0.75 for a pure doublet), which makes B2GP-PLYP-D3(BJ) less sure.", "BEB on Hartree–Fock's levels": 23.4, "BEB on G₀W₀'s levels": 27.4}, {"member": "VCl3(NMe2) (X = NMe2, dimethylamido)", "note": "In the reference determinant of CCSD(T), VCl3(NMe2) is a mixture of spins (⟨S²⟩ is 1.02, against 0.75 for a pure doublet), which makes CCSD(T) and B2GP-PLYP-D3(BJ) less sure.", "BEB on Hartree–Fock's levels": 19.0, "BEB on G₀W₀'s levels": 22.0}, {"member": "VCl3(NEt2) (X = NEt2, diethylamido)", "note": "In the reference determinant of B2GP-PLYP-D3(BJ), VCl3(NEt2) is a mixture of spins (⟨S²⟩ is 1.44, against 0.75 for a pure doublet), which makes B2GP-PLYP-D3(BJ) less sure.", "BEB on Hartree–Fock's levels": 23.8, "BEB on G₀W₀'s levels": 27.5}, {"member": "VCl3(NiPr2) (X = NiPr2, diisopropylamido)", "note": "In the reference determinant of B2GP-PLYP-D3(BJ), VCl3(NiPr2) is a mixture of spins (⟨S²⟩ is 1.44, against 0.75 for a pure doublet), which makes B2GP-PLYP-D3(BJ) less sure.", "BEB on Hartree–Fock's levels": 28.6, "BEB on G₀W₀'s levels": 33.1}, {"member": "VCl3(OEt) (X = OEt, ethoxo)", "BEB on Hartree–Fock's levels": 17.9, "BEB on G₀W₀'s levels": 20.8}, {"member": "VCl3(OtBu) (X = OtBu, tert-butoxo)", "BEB on Hartree–Fock's levels": 22.7, "BEB on G₀W₀'s levels": 26.3}, {"member": "VCl3(OSiMe3) (X = OSiMe3, trimethylsiloxo)", "BEB on Hartree–Fock's levels": 24.0, "BEB on G₀W₀'s levels": 27.6}, {"member": "VCl3(SH) (X = SH, sulfanyl)", "BEB on Hartree–Fock's levels": 15.3, "BEB on G₀W₀'s levels": 17.5}, {"member": "VCl3(SMe) (X = SMe, methanethiolato)", "note": "Hartree–Fock's electronic state is only partly like DFT's, so the sum on its levels is rougher than usual.", "BEB on Hartree–Fock's levels": 17.9, "BEB on G₀W₀'s levels": 20.5}], "agreement": {"BEB on G₀W₀'s levels against BEB on Hartree–Fock's levels": {"on_each_member's_sign": {"agree": 21, "disagree": 0}, "on_each_pair's_order": {"agree": 204, "disagree": 4, "too_close_to_tell": 2}, "mean_difference": 3.07, "mean_absolute_difference_as_percent_of_the_mean_size": 15.9, "mean_absolute_difference_in_changes_between_members_as_percent_of_their_mean_size": 17.7}}}, {"quantity": "the mean static electronic polarisability, in Å³", "methods_and_checks": ["ωB97M-V without its VV10 term, in PySCF, with all electrons in x2c-TZVPPall and diffuse functions. The polarisability is the electronic part alone, from the dipole in small static fields. The check that follows covers only the members that are marked as within it. On 16 measured polarisabilities (of hydrides, halides, three metallocenes and OsO4), ωB97M-V is off by a mean of 0.31 Å³ (3.6%), which passes the limit of 6% that was set beforehand, as do its trends."], "members": [{"member": "VEtCl3 (X = Et)", "note": "In the reference determinant of B2GP-PLYP-D3(BJ), VEtCl3 is a mixture of spins (⟨S²⟩ is 0.95, against 0.75 for a pure doublet), which makes B2GP-PLYP-D3(BJ) less sure.", "ωB97M-V": 16.0}, {"member": "V(iPr)Cl3 (X = iPr, isopropyl)", "note": "In the reference determinant of B2GP-PLYP-D3(BJ), V(iPr)Cl3 is a mixture of spins (⟨S²⟩ is 1.06, against 0.75 for a pure doublet), which makes B2GP-PLYP-D3(BJ) less sure.", "ωB97M-V": 17.9}, {"member": "V(tBu)Cl3 (X = tBu, tert-butyl)", "note": "V(tBu)Cl3 has 1 further V–C contact at a bonding distance (2.40 Å) and 1 further V–H contact at a bonding distance (2.08 Å). In the reference determinant of B2GP-PLYP-D3(BJ), V(tBu)Cl3 is a mixture of spins (⟨S²⟩ is 1.13, against 0.75 for a pure doublet), which makes B2GP-PLYP-D3(BJ) less sure.", "ωB97M-V": 19.5}, {"member": "V(CF3)Cl3 (X = CF3, trifluoromethyl)", "ωB97M-V": 14.8}, {"member": "V(vinyl)Cl3 (X = vinyl, vinyl)", "ωB97M-V": 16.3}, {"member": "VPhCl3 (X = Ph)", "ωB97M-V": 23.3}, {"member": "V(SiH3)Cl3 (X = SiH3, silyl)", "note": "In the reference determinant of B2GP-PLYP-D3(BJ), V(SiH3)Cl3 is a mixture of spins (⟨S²⟩ is 1.07, against 0.75 for a pure doublet), which makes B2GP-PLYP-D3(BJ) less sure.", "ωB97M-V": 17.0}, {"member": "V(SiMe3)Cl3 (X = SiMe3, trimethylsilyl)", "note": "In the reference determinant of B2GP-PLYP-D3(BJ), V(SiMe3)Cl3 is a mixture of spins (⟨S²⟩ is 1.12, against 0.75 for a pure doublet), which makes B2GP-PLYP-D3(BJ) less sure.", "ωB97M-V": 21.8}, {"member": "VCl4 (X = Cl)", "ωB97M-V": 14.3}, {"member": "VCl3I (X = I)", "ωB97M-V": 17.7}, {"member": "VCl3(NCO) (X = NCO, isocyanato)", "ωB97M-V": 15.9}, {"member": "VCl3(NHMe) (X = NHMe, methylamido)", "note": "In the reference determinant of B2GP-PLYP-D3(BJ), VCl3(NHMe) is a mixture of spins (⟨S²⟩ is 1.30, against 0.75 for a pure doublet), which makes B2GP-PLYP-D3(BJ) less sure.", "ωB97M-V": 15.5}, {"member": "VCl3(NHtBu) (X = NHtBu, tert-butylamido)", "note": "In the reference determinant of B2GP-PLYP-D3(BJ), VCl3(NHtBu) is a mixture of spins (⟨S²⟩ is 1.34, against 0.75 for a pure doublet), which makes B2GP-PLYP-D3(BJ) less sure.", "ωB97M-V": 21.0}, {"member": "VCl3(NMe2) (X = NMe2, dimethylamido)", "note": "In the reference determinant of CCSD(T), VCl3(NMe2) is a mixture of spins (⟨S²⟩ is 1.02, against 0.75 for a pure doublet), which makes CCSD(T) and B2GP-PLYP-D3(BJ) less sure.", "ωB97M-V": 17.8}, {"member": "VCl3(NEt2) (X = NEt2, diethylamido)", "note": "In the reference determinant of B2GP-PLYP-D3(BJ), VCl3(NEt2) is a mixture of spins (⟨S²⟩ is 1.44, against 0.75 for a pure doublet), which makes B2GP-PLYP-D3(BJ) less sure.", "ωB97M-V": 21.1}, {"member": "VCl3(NiPr2) (X = NiPr2, diisopropylamido)", "note": "In the reference determinant of B2GP-PLYP-D3(BJ), VCl3(NiPr2) is a mixture of spins (⟨S²⟩ is 1.44, against 0.75 for a pure doublet), which makes B2GP-PLYP-D3(BJ) less sure.", "ωB97M-V": 24.5}, {"member": "VCl3(OEt) (X = OEt, ethoxo)", "ωB97M-V": 16.6}, {"member": "VCl3(OtBu) (X = OtBu, tert-butoxo)", "ωB97M-V": 20.2}, {"member": "VCl3(OSiMe3) (X = OSiMe3, trimethylsiloxo)", "ωB97M-V": 21.6}, {"member": "VCl3(SH) (X = SH, sulfanyl)", "ωB97M-V": 15.5}, {"member": "VCl3(SMe) (X = SMe, methanethiolato)", "ωB97M-V": 17.4}]}]}